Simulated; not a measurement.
{"material": "amorphous Ta₀.₈Zr₀.₂O₂.₄ on SiGe₃", "family": "amorphous insulators on silicon, germanium and other cubic channels", "design": {"channel": "SiGe3", "host": "Ta", "guest": "Zr", "share": 0.2, "nitrogen": 0}, "what": "one periodic stack of amorphous Ta₀.₈Zr₀.₂O₂.₄ and SiGe₃(001), with two interfaces", "formula": "Ta28Zr7Ge64O100Si24", "method": "A stack is periodic, with two abrupt interfaces on SiGe₃(001), and has no native oxide, interlayer, hydrogen or fixed charge. The insulator has just enough extra anions to take the electrons of the faces' cut bonds. The channel is an unstrained, ordered cell of eight atoms, and not a random alloy. The insulator was melted and quenched between the faces by the learned potential PET-MAD, with every mass set to 25 u, under restraints that keep the channel whole, its back bonds free of anions, the anions apart and the film unpolarised. Then r²SCAN relaxed it for up to about eight steps at one k-point, with the channel's inner planes held, and lined up the two sides by the potentials at their atoms. The insulator's edges are medians over 6 cells of the glass alone, which PET-MAD quenched and r²SCAN relaxed. They are from PBE0 with 1/ε∞ of exact exchange, in one snapshot of PET-MAD's zero-point and 300 K vibrations. The channel's edges are HSE06's at r²SCAN's lattice, with the valence edge raised as spin–orbit coupling raises r²SCAN's. The code is our DFT code, but for the channel's lattice and spin–orbit shift and the glass's ε∞, which are VASP's.", "check_against_measurements": {"summary": "This method failed its check, against internal photoemission from one group on 12 channels and photoemission from seven groups on silicon. Between channels, a change in the insulator's conduction edge over the channel's valence edge was 0.68 eV off (root mean square), where 0.5 was allowed and predicting no change gives 0.70. A change of insulator was 0.69 eV off for electrons, against 0.64, and 0.87 for holes, against 0.92. Without silica, both were about twice as far off as predicting no change. Against internal photoemission, the conduction edges of insulators other than silica lay 0.5 eV too low on silicon, on average, and 0.5 eV too high on germanium. Barriers for holes were 0.7 eV too high on average, and Al₂O₃'s and HfO₂'s on silicon 0.9 to 2.3 eV too high. Nine of the alloy channels weren't compared, SiGe among them. The channel's gap, which the barrier for electrons subtracts, is unchecked, as are the density, the permittivity and the bonds.", "properties": {}}, "caveats": ["The potential feels no long-range field, and it sets where the ions near the interface end up, and so the interface's dipole. Melting eight pairs again in r²SCAN moved their mean barriers by up to 0.7 eV, and the standard errors leave that out.", "A stack has a gap if r²SCAN gives it over 0.3 eV at its one k-point. The others are averaged in, and the mean is unsound if they are the majority.", "By our own rule, a cell is partly crystallised if its cations' strongest Bragg peak is over half a perfect crystal's. Glassy ones have 0.15 to 0.4 of it, and some lie between.", "The hybrid's gaps of these glasses can miss those of real films by about 2 eV either way. Silica's is 9.9 eV against a measured 8.9 (Afanas'ev and Stesmans, 2000)."], "this_stack": {"electron_barrier_ev": 0.65, "hole_barrier_ev": 4.095, "r2scan_gap_at_one_k_point_ev": 0.784}, "mean_of_all_stacks": {"electron_barrier_ev": 1.253, "hole_barrier_ev": 3.492, "percent_with_a_gap": 80.0}, "partly_crystallised": false, "strongest_bragg_peak_of_the_cations": 0.252, "mean_atom_of_the_channel_faces": {"bonds_to_insulator_anions": 2.0, "bonds_to_insulator_cations": 0.0, "bonds_along_the_face": 0.0, "share_with_under_four_bonds": 0.0}, "largest_force_left_ev_angstrom": 0.093, "quench_ps": 13.8, "structure_from_learned_potential": {"lattice_angstrom": [[11.229, 0.0, 0.0], [0.0, 11.229, 0.0], [0.0, 0.0, 33.053]], "sites_fractional": [["Ge", 0.0231, 0.0175, 0.4192], ["Ge", 0.2101, 0.231, 0.4241], ["Ge", 0.0111, 0.5304, 0.4202], ["Ge", 0.2321, 0.7239, 0.4215], ["Ge", 0.5214, 0.0277, 0.4251], ["Ge", 0.7383, 0.2391, 0.4238], ["Ge", 0.494, 0.5095, 0.4287], ["Ge", 0.7002, 0.7326, 0.4296], ["Ge", 0.3688, 0.1297, 0.3836], ["Ge", 0.3701, 0.6157, 0.3794], ["Ge", 0.8739, 0.1264, 0.3798], ["Ge", 0.8576, 0.6363, 0.3842], ["Si", 0.1215, 0.3814, 0.3798], ["Si", 0.1262, 0.8695, 0.3809], ["Si", 0.6209, 0.3803, 0.3848], ["Si", 0.6191, 0.8786, 0.3821], ["Si", 0.2511, 0.9971, 0.3411], ["Si", 0.2474, 0.4953, 0.3383], ["Si", 0.7486, 0.9958, 0.3405], ["Si", 0.7459, 0.4995, 0.342], ["Ge", 0.9998, 0.2537, 0.339], ["Ge", 0.9952, 0.7502, 0.3405], ["Ge", 0.5008, 0.2524, 0.3416], ["Ge", 0.4978, 0.7508, 0.3404], ["Ge", 0.1264, 0.1236, 0.2973], ["Ge", 0.3736, 0.3764, 0.2973], ["Ge", 0.1264, 0.6236, 0.2973], ["Ge", 0.3736, 0.8764, 0.2973], ["Ge", 0.6264, 0.1236, 0.2973], ["Ge", 0.8736, 0.3764, 0.2973], ["Ge", 0.6264, 0.6236, 0.2973], ["Ge", 0.8736, 0.8764, 0.2973], ["Ge", 0.0014, 0.9986, 0.2539], ["Ge", 0.2486, 0.2514, 0.2539], ["Ge", 0.0014, 0.4986, 0.2539], ["Ge", 0.2486, 0.7514, 0.2539], ["Ge", 0.5014, 0.9986, 0.2539], ["Ge", 0.7486, 0.2514, 0.2539], ["Ge", 0.5014, 0.4986, 0.2539], ["Ge", 0.7486, 0.7514, 0.2539], ["Ge", 0.3736, 0.1236, 0.2114], ["Ge", 0.3736, 0.6236, 0.2114], ["Ge", 0.8736, 0.1236, 0.2114], ["Ge", 0.8736, 0.6236, 0.2114], ["Si", 0.1264, 0.3764, 0.2114], ["Si", 0.1264, 0.8764, 0.2114], ["Si", 0.6264, 0.3764, 0.2114], ["Si", 0.6264, 0.8764, 0.2114], ["Si", 0.2486, 0.9986, 0.1699], ["Si", 0.2486, 0.4986, 0.1699], ["Si", 0.7486, 0.9986, 0.1699], ["Si", 0.7486, 0.4986, 0.1699], ["Ge", 0.0014, 0.2514, 0.1699], ["Ge", 0.0014, 0.7514, 0.1699], ["Ge", 0.5014, 0.2514, 0.1699], ["Ge", 0.5014, 0.7514, 0.1699], ["Ge", 0.1264, 0.1236, 0.1274], ["Ge", 0.3736, 0.3764, 0.1274], ["Ge", 0.1264, 0.6236, 0.1274], ["Ge", 0.3736, 0.8764, 0.1274], ["Ge", 0.6264, 0.1236, 0.1274], ["Ge", 0.8736, 0.3764, 0.1274], ["Ge", 0.6264, 0.6236, 0.1274], ["Ge", 0.8736, 0.8764, 0.1274], ["Ge", 0.004, 0.997, 0.0847], ["Ge", 0.2488, 0.2537, 0.0836], ["Ge", 0.0051, 0.4989, 0.0809], ["Ge", 0.2454, 0.7514, 0.0828], ["Ge", 0.5057, 0.9984, 0.0844], ["Ge", 0.7497, 0.2496, 0.0826], ["Ge", 0.5027, 0.4958, 0.0827], ["Ge", 0.7539, 0.7482, 0.0832], ["Ge", 0.3814, 0.1273, 0.045], ["Ge", 0.3703, 0.6232, 0.0419], ["Ge", 0.8798, 0.1205, 0.0432], ["Ge", 0.8757, 0.6214, 0.0376], ["Si", 0.1355, 0.3796, 0.0381], ["Si", 0.125, 0.8787, 0.0407], ["Si", 0.6323, 0.3752, 0.0389], ["Si", 0.6341, 0.8806, 0.0429], ["Si", 0.2545, 0.0089, 0.0064], ["Si", 0.2819, 0.4827, 0.9965], ["Si", 0.7744, 0.9835, 0.002], ["Si", 0.7264, 0.5219, 0.9978], ["Ge", 0.9909, 0.2602, 0.0005], ["Ge", 0.9792, 0.7753, 0.995], ["Ge", 0.4859, 0.264, 0.9979], ["Ge", 0.5181, 0.7374, 0.0047], ["O", 0.0148, 0.6415, 0.7544], ["O", 0.4583, 0.9522, 0.7283], ["O", 0.8856, 0.3711, 0.9853], ["O", 0.8654, 0.8843, 0.984], ["Zr", 0.0755, 0.0844, 0.6601], ["Ta", 0.1334, 0.1235, 0.9244], ["Ta", 0.4566, 0.4914, 0.8367], ["Ta", 0.3083, 0.7417, 0.5223], ["O", 0.7595, 0.7373, 0.8457], ["O", 0.725, 0.2727, 0.8174], ["O", 0.1231, 0.6236, 0.4414], ["Ta", 0.9655, 0.0496, 0.753], ["O", 0.1152, 0.3955, 0.5118], ["O", 0.468, 0.7786, 0.5292], ["O", 0.005, 0.2161, 0.9475], ["O", 0.9465, 0.2051, 0.53], ["Zr", 0.7968, 0.9191, 0.8367], ["Ta", 0.3937, 0.2191, 0.8915], ["O", 0.8646, 0.0675, 0.8036], ["O", 0.1659, 0.4687, 0.851], ["O", 0.1783, 0.1102, 0.9832], ["O", 0.9514, 0.4387, 0.7121], ["O", 0.8222, 0.4942, 0.8806], ["O", 0.4385, 0.8661, 0.6441], ["O", 0.0202, 0.738, 0.9434], ["Zr", 0.6053, 0.8903, 0.5132], ["O", 0.3807, 0.3812, 0.989], ["O", 0.094, 0.1362, 0.8684], ["O", 0.7865, 0.5569, 0.7741], ["O", 0.3097, 0.0782, 0.9132], ["Ta", 0.6518, 0.1192, 0.916], ["O", 0.5485, 0.6409, 0.7726], ["O", 0.3741, 0.8557, 0.7965], ["O", 0.7373, 0.2657, 0.9243], ["O", 0.0414, 0.182, 0.7918], ["O", 0.5293, 0.1493, 0.7597], ["O", 0.2785, 0.5762, 0.5273], ["O", 0.4173, 0.4682, 0.4732], ["O", 0.6231, 0.6215, 0.0005], ["O", 0.949, 0.9976, 0.4666], ["O", 0.1568, 0.4615, 0.7722], ["O", 0.4691, 0.3785, 0.7977], ["Ta", 0.8561, 0.3842, 0.9261], ["O", 0.955, 0.861, 0.8627], ["O", 0.1491, 0.6928, 0.8612], ["O", 0.7128, 0.884, 0.6548], ["O", 0.5734, 0.4309, 0.7279], ["Zr", 0.1885, 0.0849, 0.8202], ["O", 0.106, 0.9657, 0.7707], ["O", 0.414, 0.2631, 0.6996], ["O", 0.3377, 0.9249, 0.9786], ["O", 0.181, 0.8607, 0.5133], ["Zr", 0.0494, 0.3382, 0.7524], ["O", 0.012, 0.95, 0.7017], ["O", 0.8075, 0.0367, 0.7168], ["O", 0.2553, 0.0737, 0.5626], ["Ta", 0.352, 0.8609, 0.693], ["O", 0.5025, 0.2187, 0.9464], ["O", 0.1682, 0.7454, 0.7878], ["O", 0.6752, 0.7892, 0.7284], ["O", 0.2657, 0.803, 0.5787], ["O", 0.9039, 0.8738, 0.7618], ["Ta", 0.3027, 0.7887, 0.8433], ["O", 0.9028, 0.154, 0.6507], ["O", 0.758, 0.2581, 0.7306], ["O", 0.7156, 0.8005, 0.4774], ["O", 0.6313, 0.0932, 0.6626], ["Ta", 0.7994, 0.8659, 0.7027], ["Ta", 0.5119, 0.3708, 0.668], ["O", 0.4271, 0.3261, 0.6225], ["Ta", 0.5739, 0.6024, 0.7175], ["O", 0.4896, 0.5369, 0.6691], ["O", 0.2461, 0.5336, 0.9513], ["O", 0.0778, 0.9668, 0.9267], ["Ta", 0.8859, 0.2377, 0.8253], ["O", 0.3473, 0.6181, 0.8285], ["O", 0.45, 0.0888, 0.6113], ["Zr", 0.5333, 0.8269, 0.7725], ["O", 0.9585, 0.5969, 0.827], ["O", 0.7448, 0.0162, 0.5229], ["O", 0.0341, 0.1771, 0.7174], ["O", 0.0272, 0.4478, 0.9226], ["O", 0.4471, 0.7302, 0.7115], ["O", 0.445, 0.8234, 0.871], ["O", 0.6013, 0.6171, 0.4444], ["O", 0.6477, 0.913, 0.8038], ["Ta", 0.2843, 0.4089, 0.5076], ["Ta", 0.5666, 0.9671, 0.6275], ["O", 0.6313, 0.1334, 0.4392], ["O", 0.7496, 0.5018, 0.9502], ["Zr", 0.6158, 0.2949, 0.7702], ["Ta", 0.8723, 0.5775, 0.7261], ["Ta", 0.1128, 0.5907, 0.8103], ["O", 0.1637, 0.0796, 0.432], ["O", 0.0413, 0.2593, 0.4462], ["Ta", 0.0781, 0.8201, 0.8975], ["O", 0.2272, 0.2884, 0.9172], ["Ta", 0.3284, 0.198, 0.5964], ["Ta", 0.7843, 0.5815, 0.8353], ["O", 0.2844, 0.0257, 0.6903], ["O", 0.1988, 0.7948, 0.705], ["O", 0.7135, 0.0633, 0.9676], ["O", 0.3235, 0.1845, 0.8421], ["O", 0.6085, 0.9242, 0.5775], ["O", 0.5364, 0.9911, 0.9223], ["O", 0.7296, 0.5871, 0.6941], ["Ta", 0.1801, 0.4452, 0.9064], ["O", 0.9933, 0.9547, 0.5522], ["O", 0.397, 0.4027, 0.8814], ["O", 0.9155, 0.7364, 0.6988], ["Ta", 0.3869, 0.1211, 0.7289], ["Ta", 0.9681, 0.3303, 0.4875], ["O", 0.5018, 0.9681, 0.4739], ["O", 0.6148, 0.5315, 0.8433], ["Ta", 0.7613, 0.1848, 0.6796], ["Ta", 0.4091, 0.8859, 0.9262], ["O", 0.9299, 0.3718, 0.7942], ["Ta", 0.9031, 0.0472, 0.5179], ["O", 0.2707, 0.1514, 0.7648], ["O", 0.4866, 0.7609, 0.9525], ["O", 0.1062, 0.9609, 0.6211], ["O", 0.3204, 0.7501, 0.4641], ["O", 0.2012, 0.1979, 0.6325], ["O", 0.9128, 0.284, 0.8762], ["O", 0.6694, 0.3216, 0.6575], ["Ta", 0.1662, 0.9322, 0.566], ["O", 0.3285, 0.3118, 0.5514], ["O", 0.1955, 0.925, 0.8462], ["O", 0.2774, 0.2842, 0.4682], ["O", 0.5462, 0.1843, 0.8732], ["O", 0.808, 0.2767, 0.4697], ["O", 0.2561, 0.8174, 0.9078], ["Ta", 0.0671, 0.8059, 0.7429], ["O", 0.9354, 0.4834, 0.4648], ["O", 0.7523, 0.0355, 0.8798]]}, "structure_after_r2scan": {"lattice_angstrom": [[11.229, 0.0, 0.0], [0.0, 11.229, 0.0], [0.0, 0.0, 33.053]], "sites_fractional": [["Ge", 0.0244, 0.0191, 0.4177], ["Ge", 0.2224, 0.2293, 0.4194], ["Ge", 0.0138, 0.5289, 0.4201], ["Ge", 0.232, 0.7234, 0.4197], ["Ge", 0.5262, 0.023, 0.4231], ["Ge", 0.7353, 0.2391, 0.4236], ["Ge", 0.4952, 0.5098, 0.4267], ["Ge", 0.7043, 0.729, 0.4273], ["Ge", 0.3756, 0.1249, 0.3822], ["Ge", 0.3703, 0.6156, 0.3785], ["Ge", 0.8738, 0.1281, 0.3804], ["Ge", 0.8616, 0.6329, 0.3837], ["Si", 0.1213, 0.379, 0.3805], ["Si", 0.1268, 0.8706, 0.3807], ["Si", 0.6214, 0.3796, 0.3847], ["Si", 0.6232, 0.8763, 0.3814], ["Si", 0.2516, 0.9972, 0.3403], ["Si", 0.2462, 0.4941, 0.338], ["Si", 0.7504, 0.9968, 0.34], ["Si", 0.746, 0.499, 0.3414], ["Ge", 0.9998, 0.2535, 0.3386], ["Ge", 0.9965, 0.7506, 0.3399], ["Ge", 0.5029, 0.2526, 0.3406], ["Ge", 0.4986, 0.7509, 0.3396], ["Ge", 0.1264, 0.1236, 0.2973], ["Ge", 0.3736, 0.3764, 0.2973], ["Ge", 0.1264, 0.6236, 0.2973], ["Ge", 0.3736, 0.8764, 0.2973], ["Ge", 0.6264, 0.1236, 0.2973], ["Ge", 0.8736, 0.3764, 0.2973], ["Ge", 0.6264, 0.6236, 0.2973], ["Ge", 0.8736, 0.8764, 0.2973], ["Ge", 0.0014, 0.9986, 0.2539], ["Ge", 0.2486, 0.2514, 0.2539], ["Ge", 0.0014, 0.4986, 0.2539], ["Ge", 0.2486, 0.7514, 0.2539], ["Ge", 0.5014, 0.9986, 0.2539], ["Ge", 0.7486, 0.2514, 0.2539], ["Ge", 0.5014, 0.4986, 0.2539], ["Ge", 0.7486, 0.7514, 0.2539], ["Ge", 0.3736, 0.1236, 0.2114], ["Ge", 0.3736, 0.6236, 0.2114], ["Ge", 0.8736, 0.1236, 0.2114], ["Ge", 0.8736, 0.6236, 0.2114], ["Si", 0.1264, 0.3764, 0.2114], ["Si", 0.1264, 0.8764, 0.2114], ["Si", 0.6264, 0.3764, 0.2114], ["Si", 0.6264, 0.8764, 0.2114], ["Si", 0.2486, 0.9986, 0.1699], ["Si", 0.2486, 0.4986, 0.1699], ["Si", 0.7486, 0.9986, 0.1699], ["Si", 0.7486, 0.4986, 0.1699], ["Ge", 0.0014, 0.2514, 0.1699], ["Ge", 0.0014, 0.7514, 0.1699], ["Ge", 0.5014, 0.2514, 0.1699], ["Ge", 0.5014, 0.7514, 0.1699], ["Ge", 0.1264, 0.1236, 0.1274], ["Ge", 0.3736, 0.3764, 0.1274], ["Ge", 0.1264, 0.6236, 0.1274], ["Ge", 0.3736, 0.8764, 0.1274], ["Ge", 0.6264, 0.1236, 0.1274], ["Ge", 0.8736, 0.3764, 0.1274], ["Ge", 0.6264, 0.6236, 0.1274], ["Ge", 0.8736, 0.8764, 0.1274], ["Ge", 0.0025, 0.9976, 0.0854], ["Ge", 0.2483, 0.2539, 0.0843], ["Ge", 0.0039, 0.4992, 0.0819], ["Ge", 0.2445, 0.7517, 0.0837], ["Ge", 0.504, 0.9993, 0.0852], ["Ge", 0.7489, 0.2502, 0.0832], ["Ge", 0.5021, 0.4954, 0.0835], ["Ge", 0.753, 0.7478, 0.0837], ["Ge", 0.3787, 0.1267, 0.045], ["Ge", 0.3682, 0.6221, 0.0428], ["Ge", 0.8765, 0.1189, 0.0434], ["Ge", 0.8737, 0.6191, 0.0382], ["Si", 0.1329, 0.3787, 0.0388], ["Si", 0.1225, 0.8778, 0.0414], ["Si", 0.6301, 0.3747, 0.0391], ["Si", 0.6303, 0.8794, 0.0437], ["Si", 0.2483, 0.0099, 0.0074], ["Si", 0.2788, 0.4816, 0.9987], ["Si", 0.77, 0.9803, 0.0035], ["Si", 0.7255, 0.5202, 0.9989], ["Ge", 0.9881, 0.2598, 0.0022], ["Ge", 0.9739, 0.7757, 0.9979], ["Ge", 0.4813, 0.2664, 0.9994], ["Ge", 0.5183, 0.7328, 0.007], ["O", 0.0116, 0.6474, 0.7569], ["O", 0.4449, 0.9581, 0.7289], ["O", 0.8786, 0.3674, 0.9873], ["O", 0.861, 0.8824, 0.9846], ["Zr", 0.0835, 0.0892, 0.6604], ["Ta", 0.1291, 0.1278, 0.9255], ["Ta", 0.4518, 0.4971, 0.8383], ["Ta", 0.3111, 0.7401, 0.5202], ["O", 0.7648, 0.7393, 0.8532], ["O", 0.7115, 0.2786, 0.8176], ["O", 0.1248, 0.6239, 0.441], ["Ta", 0.9629, 0.0554, 0.7543], ["O", 0.1147, 0.3929, 0.5098], ["O", 0.4688, 0.7749, 0.5293], ["O", 0.9987, 0.2218, 0.9478], ["O", 0.9498, 0.1947, 0.5268], ["Zr", 0.7976, 0.92, 0.8399], ["Ta", 0.39, 0.2263, 0.8934], ["O", 0.8554, 0.0711, 0.8037], ["O", 0.1641, 0.4774, 0.8539], ["O", 0.171, 0.111, 0.984], ["O", 0.9434, 0.4472, 0.7148], ["O", 0.8129, 0.4861, 0.8808], ["O", 0.4374, 0.8805, 0.6438], ["O", 0.0138, 0.737, 0.9454], ["Zr", 0.6085, 0.8853, 0.5108], ["O", 0.3767, 0.3819, 0.9873], ["O", 0.0911, 0.1388, 0.8694], ["O", 0.7862, 0.5689, 0.777], ["O", 0.303, 0.0893, 0.9142], ["Ta", 0.6441, 0.1165, 0.9183], ["O", 0.5524, 0.65, 0.7689], ["O", 0.3805, 0.842, 0.7952], ["O", 0.7315, 0.2617, 0.9256], ["O", 0.0313, 0.1875, 0.7933], ["O", 0.5146, 0.1502, 0.7618], ["O", 0.2773, 0.5758, 0.5255], ["O", 0.4163, 0.4688, 0.4712], ["O", 0.626, 0.6236, 0.9983], ["O", 0.9514, 0.9891, 0.465], ["O", 0.1492, 0.4658, 0.7748], ["O", 0.4647, 0.3878, 0.7981], ["Ta", 0.8522, 0.378, 0.9283], ["O", 0.9609, 0.869, 0.8626], ["O", 0.1489, 0.7026, 0.8621], ["O", 0.721, 0.893, 0.6516], ["O", 0.5635, 0.4319, 0.7264], ["Zr", 0.1869, 0.1003, 0.8207], ["O", 0.1051, 0.9745, 0.7712], ["O", 0.4164, 0.2617, 0.6969], ["O", 0.3328, 0.9289, 0.9787], ["O", 0.195, 0.8737, 0.5115], ["Zr", 0.0427, 0.3429, 0.754], ["O", 0.0091, 0.955, 0.7021], ["O", 0.8108, 0.0472, 0.7162], ["O", 0.2592, 0.0678, 0.5636], ["Ta", 0.3488, 0.8659, 0.6922], ["O", 0.4987, 0.2178, 0.9476], ["O", 0.1633, 0.7524, 0.7894], ["O", 0.6802, 0.8222, 0.7277], ["O", 0.2519, 0.7917, 0.5779], ["O", 0.9052, 0.88, 0.7626], ["Ta", 0.3007, 0.7943, 0.8428], ["O", 0.9082, 0.1646, 0.6512], ["O", 0.7447, 0.2619, 0.7304], ["O", 0.7188, 0.7958, 0.4761], ["O", 0.6391, 0.1004, 0.66], ["Ta", 0.8066, 0.8794, 0.6994], ["Ta", 0.5139, 0.3703, 0.6645], ["O", 0.4319, 0.3263, 0.6194], ["Ta", 0.5644, 0.5997, 0.7148], ["O", 0.4881, 0.535, 0.6649], ["O", 0.2379, 0.5386, 0.9544], ["O", 0.0692, 0.9715, 0.9279], ["Ta", 0.8722, 0.2402, 0.8255], ["O", 0.3397, 0.618, 0.8274], ["O", 0.4602, 0.0962, 0.6076], ["Zr", 0.5395, 0.8342, 0.7708], ["O", 0.9575, 0.5989, 0.83], ["O", 0.7466, 0.0099, 0.5212], ["O", 0.0299, 0.1827, 0.719], ["O", 0.0187, 0.4511, 0.9236], ["O", 0.4446, 0.7341, 0.7078], ["O", 0.4394, 0.8129, 0.8734], ["O", 0.6015, 0.6177, 0.4427], ["O", 0.6478, 0.9059, 0.8081], ["Ta", 0.2809, 0.4084, 0.5049], ["Ta", 0.5692, 0.9733, 0.6249], ["O", 0.6289, 0.1329, 0.4393], ["O", 0.7497, 0.499, 0.9509], ["Zr", 0.6041, 0.2961, 0.7701], ["Ta", 0.8692, 0.588, 0.7289], ["Ta", 0.1109, 0.5959, 0.8126], ["O", 0.1614, 0.0859, 0.4314], ["O", 0.0268, 0.2611, 0.4434], ["Ta", 0.0732, 0.8223, 0.9013], ["O", 0.2197, 0.2952, 0.919], ["Ta", 0.3293, 0.1985, 0.5932], ["Ta", 0.7814, 0.5853, 0.8385], ["O", 0.2729, 0.0328, 0.6905], ["O", 0.1962, 0.8012, 0.7062], ["O", 0.7078, 0.0591, 0.9687], ["O", 0.3182, 0.2009, 0.843], ["O", 0.6084, 0.9204, 0.5762], ["O", 0.5305, 0.9854, 0.9236], ["O", 0.7227, 0.6033, 0.6969], ["Ta", 0.1731, 0.4517, 0.9095], ["O", 0.9948, 0.9435, 0.5514], ["O", 0.3988, 0.4077, 0.8837], ["O", 0.917, 0.7416, 0.7], ["Ta", 0.3759, 0.1288, 0.7285], ["Ta", 0.9613, 0.3289, 0.4856], ["O", 0.5041, 0.9622, 0.4724], ["O", 0.6079, 0.5458, 0.8433], ["Ta", 0.7648, 0.1938, 0.6785], ["Ta", 0.4059, 0.8787, 0.9286], ["O", 0.9191, 0.3745, 0.7949], ["Ta", 0.9057, 0.0379, 0.5161], ["O", 0.2599, 0.172, 0.7633], ["O", 0.4771, 0.7524, 0.9547], ["O", 0.1065, 0.9673, 0.6216], ["O", 0.3217, 0.7468, 0.4629], ["O", 0.2061, 0.2026, 0.6309], ["O", 0.9045, 0.2796, 0.8765], ["O", 0.6745, 0.3305, 0.6555], ["Ta", 0.1649, 0.9276, 0.5649], ["O", 0.326, 0.3095, 0.5494], ["O", 0.2171, 0.9416, 0.8429], ["O", 0.2762, 0.2863, 0.4654], ["O", 0.538, 0.1781, 0.8746], ["O", 0.7983, 0.2822, 0.4704], ["O", 0.247, 0.8293, 0.9089], ["Ta", 0.0645, 0.8118, 0.7442], ["O", 0.9362, 0.4855, 0.4646], ["O", 0.7477, 0.0371, 0.8814]]}, "definitions": "The barrier for holes is the channel's valence edge less the insulator's, and that for electrons is the insulator's conduction edge less the channel's. By our own rule, the glass's valence edge passes over one filled level for every 20 anions, which in oxides usually puts it 0.2 to 0.7 eV under the highest, and with nitrogen can put it further. Its conduction edge passes over up to as many empty levels that are spread over fewer than ten atoms.", "run_times": ["r²SCAN and HSE06 on the channel's crystal in our DFT code (8 atoms): 227 s on 16 vCPUs (AMD EPYC).", "melt, quench and vibrations of the glass with PET-MAD, 6 runs (102 atoms): 1,715 to 2,335 s each on 4 vCPUs (AMD EPYC).", "r²SCAN relaxation of the glass in our DFT code, 6 runs (102 atoms): 155 to 706 s each on 16 vCPUs (AMD EPYC, Intel Xeon).", "levels of the glass in our DFT code, once with HSE06 and twice with dielectric-dependent PBE0, 6 runs (102 atoms): 249 to 494 s each on 16 vCPUs (AMD EPYC, Intel Xeon).", "melt and quench of the insulator on the channel with PET-MAD, 10 runs (223 atoms): 534 to 1,314 s each on 16 vCPUs (AMD EPYC, Intel Xeon).", "r²SCAN relaxation of the stack in our DFT code, 10 runs (223 atoms): 188 to 430 s each on 16 vCPUs (AMD EPYC, Intel Xeon)."]}